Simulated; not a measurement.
{"formula": "Ba3CaSn2O6", "space_group": "P-3m1", "property": "large polarons", "method": {"name": "r²SCAN, by Fröhlich's model and Feynman's solution of it, from the band masses, the Born charges and the vibrations at Γ", "program": "dft", "known_error": "In our tests on six simple semiconductors and halides, the electrons' coupling lay within 20% of the value that follows from measurements in five (listed by Devreese, arXiv:cond-mat/0004497) and was half of it in CuCl (whose measured phonon we took from memory), and holes, edges of d or f bands and compounds of Pb, Bi or Po weren't tested."}, "notes": ["Spin–orbit coupling is left out. Where an edge is made of the levels of Sn, other than s levels, it can change that carrier's mass severalfold, and the other values change with the mass.", "Masses are in electron masses, at the polar phonons' energy from each band edge, and α is the Fröhlich coupling. The model leaves out short-range forces, which can trap a carrier whatever its α.", "The remaining notes are on the crystal's structure and ground state.", "The gap in r²SCAN is typically 20 to 30% too narrow, by our tests."], "caution": "Some of these results are doubtful; see the notes after them.", "structure": {"cell": {"a": 6.116, "c": 7.067}, "sites": [["Ba", "1a", 0, 0, 0], ["Ba", "2d", "1/3", "2/3", 0.3766], ["Ca", "1b", 0, 0, 0.5], ["Sn", "2d", "1/3", "2/3", 0.8531], ["O", "6i", 0.1731, 0.8269, 0.6963]], "relaxed_in": "r²SCAN", "starting_structure": "a calculated one from the Alexandria database"}, "values": {"electron_frohlich_coupling": null, "electron_polaron_binding_meV": null, "electron_polaron_mass_m_e": null, "hole_frohlich_coupling": null, "hole_polaron_binding_meV": null, "hole_polaron_mass_m_e": null, "mean_longitudinal_polar_phonon_meV": null}, "ground_state": {"method": "r²SCAN", "program": "dft", "energy_above_hull_meV_per_atom": 0, "magnetic_order": "none"}, "notes_on_the_results": {"notes": ["A vibration at Γ is imaginary, at 102i cm⁻¹, so the crystal would distort. That vibration's kinetic energy is 100% O.", "ε∞ is 4.52. What follows is for the undistorted crystal, and leaves out any vibration that stays imaginary with the long wave's own field. By the others, 1/ε∞ − 1/ε₀, as a mean over directions, is 0.186. The longitudinal polar modes that screen most lie between 9 and 80 meV. One mean stands for them only roughly. Of all this, only ε∞ counts as a value.", "Electrons, at K: the conductivity mass is 0.58, and α uses ⟨√m⟩² = 0.60. Summed over the polar modes, α is 3.10, and with a mean phonon of 33 meV the length √(ħ/2mω) is 13.8 Å. The polaron is bound by 108 meV, and its mass is 1.2. Another valley at A, 0.11 eV further from the gap, is left out. None of these numbers for the electrons counts as a value, since the crystal would distort.", "Holes, at Γ: the conductivity mass is 0.80, and α uses ⟨√m⟩² = 0.85. Summed over the polar modes, α is 3.68, and with a mean phonon of 33 meV the length √(ħ/2mω) is 11.6 Å. The polaron is bound by 129 meV, and its mass is 2.1. None of these numbers for the holes counts as a value, since the crystal would distort."]}, "run_times": {"this_property": ["r²SCAN DFPT Γ-point phonons, permittivity and Born charges with their ground state (12 atoms, 100 k-points, further k-points of its own for the field's response): 2.5 min on 4 vCPUs (Intel Xeon Platinum 8259CL).", "r²SCAN single point with band energies, 5 runs (12 atoms, 4×4×4 k-mesh): from 5 s (bands at 3 k-points) to 22 s (bands at 56 k-points) on 4 vCPUs (Intel Xeon), summing to 58 s.", "Together these used 14 vCPU-minutes."]}}